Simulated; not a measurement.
{"formula": "CePtZn", "space_group": "Pnma", "property": "surface energy and work function", "of": {"face": "(0 0 1)", "termination": "Zn, with Pt at 0.35 Å beneath it as cut"}, "method": {"name": "r²SCAN on a slab", "program": "dft"}, "notes": ["The slab is bare and stoichiometric. A learned potential (PET-OMat) chose its cut and starting positions, from which r²SCAN relaxed it.", "The values leave out spin–orbit coupling.", "The remaining notes are on the crystal's structure and ground state.", "r²SCAN leaves the 4f electron of trivalent Ce at the Fermi level, which can make an insulator a metal. A partly filled 4f shell has several states in r²SCAN, and a calculation can end in one that is up to 0.1 eV per atom above the lowest.", "r²SCAN can give a metal moments that are too large, or that the real one lacks, and can choose the wrong order."], "caution": "Some of these results are doubtful; see the notes after them.", "structure": {"cell": {"a": 7.047, "b": 4.337, "c": 8.084}, "sites": [["Ce", "4c", 0.0327, 0.25, 0.1934], ["Pt", "4c", 0.2642, 0.25, 0.8889], ["Zn", "4c", 0.1477, 0.25, 0.5675]], "relaxed_in": "r²SCAN", "starting_structure": "a calculated one from the Materials Project", "slab": {"atoms": 24, "thickness_A": 16.2, "surface_cell": {"a": 4.34, "b": 7.05, "gamma": 90.0}}}, "values": {"surface_energy_J_per_m2": null, "work_function_eV": null}, "ground_state": {"method": "r²SCAN", "program": "dft", "energy_above_hull_meV_per_atom": 0, "magnetic_order": "ferromagnetic", "kind_of_order_is_decided_in_this_method": false}, "notes_on_the_results": {"notes": ["The slab, or the cell that it's set against, may not have kept the crystal's state of spins and orbitals. So its figures are unreliable, and none is given as a value.", "The cut breaks 13.1 Ce–Zn (3.13 to 3.44 Å), 13.1 Pt–Zn (2.68 Å), 6.5 Ce–Ce (3.83 Å), 6.5 Ce–Pt (2.95 Å) and 6.5 Zn–Zn (3.20 Å) bonds per nm², for the two new faces together.", "The remaining notes are on the crystal's structure and ground state.", "Learned potentials relaxed some other structures of this formula and put them higher, and DFT didn't calculate them, so one may still be lower.", "The magnetic order is undecided, since the lowest states are too close to rank with confidence."], "on_the_method": {"known_error": "None applies, since it gives no value."}}, "run_times": {"this_property": ["The learned potential PET-OMat, first guess at the structure, which DFT may not use (12 atoms): 16 s on 4 vCPUs (AMD EPYC).", "The learned potential PET-OMat, screening and relaxations of candidate slabs, 3 runs (at most 96 atoms): from 41 s (1 face) to 3.5 min (13 faces) on 16 vCPUs (AMD EPYC), summing to 4.9 min.", "r²SCAN relaxation in a fixed cell, with its SCF unconverged, 4 runs (spin-polarised, cell with vacuum): from 5.8 min (24 atoms, 45 k-points) to 29 min (48 atoms, 20 k-points) on 16 vCPUs, summing to 61 min.", "r²SCAN relaxation in a fixed cell, 4 runs (spin-polarised, cell with vacuum): from 44 min (24 atoms, 54 k-points, 6 steps) to 3.0 h (48 atoms, 20 k-points, 5 steps) on 32 vCPUs, summing to 6.1 h.", "r²SCAN single point, with its SCF unconverged, 4 runs (spin-polarised, cell with vacuum): from 19 min (24 atoms, 91 k-points) to 51 min (48 atoms, 35 k-points) on 16 vCPUs, summing to 2.1 h.", "r²SCAN single point, 4 runs (spin-polarised, cell with vacuum): from 69 min (24 atoms, 104 k-points) to 3.0 h (48 atoms, 35 k-points) on 32 vCPUs (Intel Xeon), summing to 7.0 h.", "r²SCAN single point, 3 runs (12 atoms, spin-polarised): from 8.4 min (936 k-points) to 8.9 min (840 k-points) on 16 vCPUs, summing to 26 min.", "Together these used 478 vCPU-hours.", "These runs were for 4 cuts of its faces together."]}}